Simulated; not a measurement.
{"formula": "Ga3AlN4", "space_group": "Pm", "property": "point defect", "of": {"defect": "N vacancy", "site": ["N", "1a", 0.879, 0, 0.6653]}, "method": {"name": "r²SCAN supercell at one k-point, searched from several starting structures in PBEsol, corrected for its size, and set against HSE06's band edges", "program": "VASP 6.6.1, with our DFT code for the band edges and the permittivity, and pydefect 0.10.1 for the correction", "known_error": "Seven anion vacancies' levels were 0.6 eV from measured ones on average; formation energies were 0.5 eV off for Schottky and Frenkel pairs, nearly all in halides, and a like calculation of neutral oxygen vacancies was 0.8 eV off."}, "notes": ["The remaining notes are on the crystal's structure and ground state.", "The gap in r²SCAN is typically 20 to 30% too narrow, by our tests."], "caution": "Some of these results are doubtful; see the notes after them.", "structure": {"cell": {"a": 5.139, "b": 3.163, "c": 5.477, "beta": 90.04}, "sites": [["Ga", "1a", 0, 0, 0], ["Ga", "1a", 0.4994, 0, 0.6653], ["Ga", "1b", 0.0001, 0.5, 0.4964], ["Al", "1b", 0.4987, 0.5, 0.1642], ["N", "1a", 0.3819, 0, 0.0055], ["N", "1a", 0.879, 0, 0.6653], ["N", "1b", 0.3798, 0.5, 0.4909], ["N", "1b", 0.8675, 0.5, 0.1642]], "relaxed_in": "r²SCAN", "starting_structure": "a calculated one from the Materials Project"}, "values": {"host_band_gap_eV": 3.72, "stable_charges": [3, 1, 0, -1], "further_charges_may_be_stable": true, "transition_levels": [{"charges": "+3/+1", "above_valence_band_eV": 0.36, "below_conduction_band_eV": 3.36}, {"charges": "+1/0", "above_valence_band_eV": 3.2, "below_conduction_band_eV": 0.51}, {"charges": "0/-1", "above_valence_band_eV": 3.45, "below_conduction_band_eV": 0.27}], "formation_energy_with_fermi_level_at_valence_band_top_eV": {"+3": -1.14, "+2": -0.78, "+1": -0.42, "0": 2.79, "-1": 6.23, "-2": 10.64}, "formation_energy_with_fermi_level_in_mid_gap_eV": 1.44, "growth_for_these_energies": {"favours_the_defect": "most", "chemical_potentials_from_elements_at_0_K_eV": {"N": -1.31}, "in_equilibrium_with": ["elemental Ga", "solid AlN from the Materials Project"]}, "opposite_growth": {"chemical_potentials_from_elements_at_0_K_eV": {"N": -1.03}, "in_equilibrium_with": ["N₂ gas at 1000 K and 1 bar"], "adds_to_formation_energy_eV": 0.28}, "unpaired_electrons": {"+3": 0, "+1": 0, "0": 1, "-1": 0}, "capture_of_a_carrier": {"charge_before": 0, "captures": "hole", "zero_phonon_line_eV": 3.2, "relaxation_energy_eV": 0.69, "mean_phonon_energy_meV": 50, "huang_rhys_factor": 13.9, "classical_barrier_to_nonradiative_capture_eV": 2.31, "emission_peak_if_radiative_eV": 2.52, "emission_width_at_300_K_eV": 0.5}}, "ground_state": {"method": "r²SCAN", "program": "our DFT code", "energy_above_hull_meV_per_atom": 4, "magnetic_order": "none"}, "notes_on_the_results": {"notes": ["Charges from +3 to −3 were calculated, in a supercell of 64 atoms whose images lie 9.8 Å apart. There, at one mean-value k-point, away from Γ, VASP relaxed 21 defect structures with PBEsol, and then, with r²SCAN, the best at each charge that the defect held. A relaxation stops, often at its first step in the second functional, once it is predicted to gain under 4 meV more in the first or 8 meV in the second, and that gain is counted. One that runs out of steps may have up to 50 meV left. The size correction (after Kumagai and Oba) uses a static permittivity of 9.0 to 10.1 by axis. Of three sites it is on the one that is lowest at a charge of +3, by 0.21 and 0.83 eV in PBEsol. Its other charges were started only there, and on another site its levels may differ. Of the four sites that N has, only three were calculated.", "Aligned by the mean electrostatic potential, HSE06's valence-band top lies 0.58 eV below r²SCAN's, and its conduction-band bottom 0.26 eV above r²SCAN's, whose gap is 2.88 eV with the supercell's settings. Unless it is said below, a deep level stays put while those edges move, so its depth changes by that edge's shift.", "The level (+3/+1) takes more than one electron at once, but there the charge +2 lies 0.00 eV higher, so near that a negative U isn't shown.", "At a charge of +3, its 4 nearest Ga (at first 1.94 Å away) move about 0.4 Å outwards. At a charge of +1, its 4 nearest Ga (at first 1.94 Å away) move by under 0.05 Å on average. At a charge of 0, with one unpaired electron and 50% of the atoms' spin on three Ga and one N, its 4 nearest Ga (at first 1.94 Å away) move about 0.05 Å inwards. At a charge of −1, its 4 nearest Ga (at first 1.94 Å away) move about 0.15 Å inwards.", "These energies put the crystal 4 meV per atom above its competing phases of other formulas, which is within the functional's error, so it is taken as level with them, which narrows the chemical potentials' range or fixes them.", "At a charge of 0 the defect can capture a hole from the valence-band top, which frees 3.20 eV. The atoms then move, by 2.6 amu^½ Å in mass-weighted distance, and give 0.69 eV to phonons, so the emission peaks at 2.52 eV. Of that relaxation, 0.19 eV is the correction for the cell's size, mostly for the ions' polarisation beyond it. The motion and its forces are only those within the cell. By the forces that set off that motion, the phonons' mean energy is 50 meV, and so the Huang–Rhys factor is 14. That makes the band 0.43 eV wide at half its height in the cold, and 0.50 eV at 300 K. The two states' parabolas cross 2.3 eV up, which is the classical barrier to capture without light. Any error in HSE06's gap passes into these energies. Stiff modes rule the phonons' mean energy, so the Huang–Rhys factor is a lower bound. In our tests in GaN, this method's emission peaks were 0.15 to 0.9 eV too low.", "With the Fermi level at the valence-band top, the formation energy is 15.28 eV at a charge of −3. By these runs that charge is never stable, and in a larger cell the defect may not keep it.", "N₂ is taken as no richer than at 1000 K and 1 bar, and all else is at 0 K. With the Fermi level less than 0.42 eV above the valence-band top its energy is below zero, so it would form until it had pushed the Fermi level back.", "The level (+3/+1) lies inside r²SCAN's own valence band, and would leave the gap if it moved with that edge to HSE06's. HSE06 often makes so wide a gap too narrow, by a few tenths of an eV or, in the widest, by over 2 eV, so levels may lie further from one edge or both than is given, and one just inside the true gap may be missed. The edges' error also passes into the formation energies of charged states, and of those with a shallow or localised carrier.", "The remaining notes are on the crystal's structure and ground state.", "An estimate puts this formula's other structure higher. It rests on a stored DFT result in our DFT code's r²SCAN."]}, "run_times": {"this_property": ["Our DFT code, r²SCAN single point (8 atoms, 90 k-points): 5 s on 4 vCPUs (AMD EPYC 9R45).", "Our DFT code, HSE06 single point with band energies (8 atoms, 108 k-points, bands at 1 k-point): 26 s on 16 vCPUs (Intel Xeon).", "Our DFT code, r²SCAN single point with band energies (8 atoms, 216 k-points, bands at 4 k-points): 6 s on 4 vCPUs (AMD EPYC 9R45).", "Our DFT code, r²SCAN DFPT Γ-point phonons, permittivity and Born charges with their ground state (8 atoms, 168 k-points, further k-points of its own for the field's response): 50 s on 4 vCPUs (Intel Xeon Platinum 8488C).", "pydefect, finite-size charge corrections, 26 runs: 2 to 3 s each on 4 vCPUs (Intel Xeon), summing to 64 s.", "Its runs, timed or not, include those on the perfect crystal, and any on an element, but not those behind its hull of competing phases."]}}